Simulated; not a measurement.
{"formula": "K3Ge(OH)S3·H2O", "space_group": "P-1", "property": "point defect", "of": {"defect": "S vacancy", "site": ["S", "2i", 0.2292, 0.271, 0.9148]}, "method": {"name": "DD-RSH-CAM supercell at one k-point, with the atoms held where r²SCAN left them after a search in PBEsol, and corrected for its size", "program": "VASP 6.6.1, with our DFT code for the band gap and the permittivities, and pydefect 0.10.1 for the correction", "known_error": "Seven anion vacancies' levels were 0.2 eV from measured ones on average."}, "notes": ["Only the nearest neighbours are listed, so longer bonds may be left out.", "In our tests on nine oxides of Zn, Cd or main-group metals, DD-RSH-CAM's gap was always wider than the measured one, by 0.7 eV on average. So this gap may be too wide, and levels may lie nearer one edge or both than is given.", "The remaining notes are on the crystal's structure and ground state.", "The gap in r²SCAN is typically 20 to 30% too narrow, by our tests."], "caution": "Some of these results are doubtful; see the notes after them.", "structure": {"cell": {"a": 6.683, "b": 7.471, "c": 10.013, "alpha": 87.54, "beta": 82.14, "gamma": 69.63}, "sites": [["K", "2i", 0.1111, 0.3785, 0.2272], ["K", "2i", 0.2524, 0.7367, 0.4432], ["K", "2i", 0.2597, 0.8573, 0.0594], ["Ge", "2i", 0.3062, 0.1111, 0.7253], ["O", "2i", 0.3997, 0.0032, 0.2915], ["O", "2i", 0.4577, 0.5071, 0.2101], ["H", "2i", 0.3556, 0.0796, 0.3751], ["H", "2i", 0.4365, 0.4328, 0.8279], ["H", "2i", 0.4462, 0.6199, 0.7652], ["S", "2i", 0.1645, 0.8863, 0.7432], ["S", "2i", 0.2293, 0.2967, 0.5506], ["S", "2i", 0.2292, 0.271, 0.9148]], "relaxed_in": "r²SCAN", "starting_structure": "a calculated one from the Materials Project"}, "values": {"host_band_gap_eV": 5.85, "stable_charges": [2, 0], "further_charges_may_be_stable": true, "transition_levels": [{"charges": "+2/0", "above_valence_band_eV": 2.88, "below_conduction_band_eV": 2.97}]}, "ground_state": {"method": "r²SCAN", "program": "our DFT code", "energy_above_hull_meV_per_atom": 0, "magnetic_order": "none"}, "notes_on_the_results": {"notes": ["Charges from +2 to 0 were calculated, in a supercell of 72 atoms whose images lie 11.6 Å apart. There, at one mean-value k-point, away from Γ, VASP relaxed ten defect structures with PBEsol, and then, with r²SCAN, the best at each charge that the defect held. A relaxation stops, often at its first step in the second functional, once it is predicted to gain under 4 meV more in the first or 8 meV in the second, and that gain is counted. One that runs out of steps may have up to 50 meV left. The size correction (after Kumagai and Oba) uses a static permittivity of 6.3 to 11.6 by axis. Of three sites it is on the one that is lowest at a charge of +2, by 1.00 and 1.10 eV in PBEsol. Its other charges were started only there, and on another site its levels may differ.", "VASP then ran DD-RSH-CAM on three of the defect's structures and on the perfect cell, with the atoms held. Those are the states that were stable in r²SCAN or might become so, and the hybrid hasn't tested any other charge. The valence-band top is the perfect cell's highest level, moved by r²SCAN's step from its k-point to the true top, and the gap of 5.9 eV is DD-RSH-CAM's by our DFT code. DD-RSH-CAM's share of exact exchange falls from 100% at short range to 33% at long range, which is the inverse of the crystal's electronic permittivity, and is half way between at 0.4 Å.", "As the Fermi level rises through the gap, the defect's charge goes from +2 to 0. (+2/0) lies 2.88 eV above the valence-band top and 2.97 eV below the conduction-band bottom. It takes more than one electron at once (negative U), and there the charge +1 lies 0.44 eV higher. No negative state was found to be stable in the gap.", "Counting from the valence-band top, the study from r²SCAN's energies, in HSE06's gap of 4.3 eV, has (+2/0) at 1.74 eV. That puts (+2/0) 2.53 eV below HSE06's conduction-band bottom.", "At a charge of +2, one H atom nearby moves 1.6 Å, and then has 1 O at 0.99 Å. At a charge of 0, its nearest Ge (at first 2.19 Å away) moves about 0.4 Å inwards, and its nearest H (at first 2.21 Å away) moves about 0.05 Å inwards.", "At a charge of +2, DD-RSH-CAM leaves a force of 1.2 eV/Å, net of any in the perfect cell, on an atom, so that state might gain up to some tenths of an eV by relaxing.", "No run was made at a negative charge, since the search stops where PBEsol shows no level of the defect's own for more electrons, so such a state isn't ruled out.", "The study in r²SCAN has these doubts, which the hybrid hasn't tested. With the Fermi level at the conduction-band bottom, O on S's site and a distant vacancy of O together cost 0.9 eV less, so there this vacancy may turn into such a pair."]}, "run_times": {"this_property": ["Our DFT code, r²SCAN DFPT permittivity and Born charges with their ground state (24 atoms, 24 k-points, further k-points of its own for the field's response): 20 s on 16 vCPUs (AMD EPYC).", "Our DFT code, RPA@r²SCAN dielectric matrix at one q-point with its ground state (24 atoms, 2 k-points, 1,937 empty bands, 150 eV screening cutoff): 88 s on 16 vCPUs (Intel Xeon).", "Our DFT code, DD-RSH-CAM single point (24 atoms, 12 k-points): 2.0 min on 16 vCPUs (Intel Xeon).", "Our DFT code, r²SCAN single point (24 atoms, 24 k-points): 13 s on 4 vCPUs (Intel Xeon).", "Our DFT code, HSE06 single point (24 atoms, 12 k-points): 52 s on 16 vCPUs (AMD EPYC).", "Our DFT code, r²SCAN single point with band energies (24 atoms, 48 k-points, bands at 4 k-points): 10 s on 16 vCPUs (Intel Xeon).", "Our DFT code, r²SCAN DFPT Γ-point phonons, permittivity and Born charges with their ground state (24 atoms, 24 k-points, further k-points of its own for the field's response): 80 s on 16 vCPUs (Intel Xeon).", "pydefect, finite-size charge corrections, 10 runs: 2 to 3 s each on 4 vCPUs, summing to 25 s.", "Its runs, timed or not, include those on the perfect crystal, and the semilocal search for the defect's structures."]}}